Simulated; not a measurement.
{"series": "Capture at the levels of v_Se in zinc-blende ZnSe", "what_changes": "the charge", "about": "These values are gathered from the members' own records, and the series may have further members that aren't given here. A pair of members is compared in the methods that have both. The methods disagree on it if two put it in opposite orders, each by more than any stated margin, and it's otherwise too close to tell if one is within that margin. Signs are counted likewise. A percentage is null where the mean size is within the margin. Agreement between methods doesn't show that they're right.", "quantities": [{"quantity": "the level above the valence band, in eV", "methods_and_checks": ["DFT, in supercells of 120 to 224 sites, with the screened hybrid HSE06, r²SCAN with 1/ε∞ of exact exchange (DD-r²SCAN), the middle-range hybrid HISS and plain r²SCAN. Each has its own band edges and its own curves, along the line between the two charges' minima. A small v is a vacancy. HSE06's levels passed their lab check, missing 55 measured ones, mostly in Si, Ge and GaN, by 0.13 eV on average (10% of the gap), while HISS's and r²SCAN's failed it. HSE06's differences within a host missed by 0.14 eV, nearly their own mean size, its only three in oxides were about 0.4 eV too shallow, and no gate oxide or silicon nitride was checked."], "members": [{"member": "(+2/+1)", "note": "+1 is never the stable charge. Its own record has further notes.", "HSE06": 1.89, "DD-r²SCAN": 2.06, "HISS": 2.22, "r²SCAN": 1.51}, {"member": "(+1/0)", "note": "+1 is never the stable charge. Its own record has further notes.", "HSE06": 0.93, "DD-r²SCAN": 1.2, "HISS": 1.38, "r²SCAN": 0.59}], "agreement": {"margin": 0.03, "all methods": {"on_each_member's_sign": {"disagree": 0}, "on_each_pair's_order": {"disagree": 0}}, "DD-r²SCAN against HSE06": {"on_each_member's_sign": {"disagree": 0}, "on_each_pair's_order": {"disagree": 0}, "mean_difference": 0.22, "mean_absolute_difference_as_percent_of_the_mean_size": 15.6, "mean_absolute_difference_in_changes_between_members_as_percent_of_their_mean_size": 10.4}, "HISS against HSE06": {"on_each_member's_sign": {"disagree": 0}, "on_each_pair's_order": {"disagree": 0}, "mean_difference": 0.39, "mean_absolute_difference_as_percent_of_the_mean_size": 27.7, "mean_absolute_difference_in_changes_between_members_as_percent_of_their_mean_size": 12.5}, "r²SCAN against HSE06": {"on_each_member's_sign": {"disagree": 0}, "on_each_pair's_order": {"disagree": 0}, "mean_difference": -0.36, "mean_absolute_difference_as_percent_of_the_mean_size": 25.5, "mean_absolute_difference_in_changes_between_members_as_percent_of_their_mean_size": 4.2}}}, {"quantity": "the mean of the two charges' relaxation energies, in eV", "methods_and_checks": ["DFT, in supercells of 120 to 224 sites, with the screened hybrid HSE06, r²SCAN with 1/ε∞ of exact exchange (DD-r²SCAN), the middle-range hybrid HISS and plain r²SCAN. Each has its own band edges and its own curves, along the line between the two charges' minima. A small v is a vacancy. These missed their lab check: 20 in HSE06, mostly in GaN, were too large by 0.17 eV on average (53% of their mean), as an offset and not a factor, though changes within a host were good to 28%."], "members": [{"member": "(+2/+1)", "note": "+1 is never the stable charge. Its own record has further notes. HSE06's, DD-r²SCAN's, HISS's and r²SCAN's rest on an extended curve.", "HSE06": 0.91, "DD-r²SCAN": 0.96, "HISS": 0.92}, {"member": "(+1/0)", "note": "+1 is never the stable charge. Its own record has further notes. HSE06's, DD-r²SCAN's and r²SCAN's rest on an extended curve.", "HSE06": 1.24, "DD-r²SCAN": 1.33, "HISS": 1.34, "r²SCAN": 1.22}]}, {"quantity": "the classical barrier to capturing an electron, in eV, where the level is in the gap and the curves give one under 2.5", "methods_and_checks": ["DFT, in supercells of 120 to 224 sites, with the screened hybrid HSE06, r²SCAN with 1/ε∞ of exact exchange (DD-r²SCAN), the middle-range hybrid HISS and plain r²SCAN. Each has its own band edges and its own curves, along the line between the two charges' minima. A small v is a vacancy. These missed their lab check: half of 16 in HSE06 were 0.12 to 2.3 eV where the measured activation energy is under 0.09, so a high one doesn't show that the real capture is slow."], "members": [{"member": "(+2/+1)", "note": "+1 is never the stable charge. Its own record has further notes. HSE06's, DD-r²SCAN's, HISS's and r²SCAN's rest on an extended curve.", "HSE06": 0.02, "DD-r²SCAN": 0.0, "HISS": 0.01, "r²SCAN": 0.06}, {"member": "(+1/0)", "note": "+1 is never the stable charge. Its own record has further notes. r²SCAN's rests on an extended curve.", "HSE06": 0.02, "DD-r²SCAN": 0.05, "HISS": 0.03, "r²SCAN": 0.0}], "agreement": {"margin": 0.03, "all methods": {"on_each_member's_sign": {"agree": 0, "disagree": 0}, "on_each_pair's_order": {"agree": 0}}, "DD-r²SCAN against HSE06": {"on_each_member's_sign": {"agree": 0, "disagree": 0}, "on_each_pair's_order": {"agree": 0, "disagree": 0}, "mean_difference": 0.005, "mean_absolute_difference_as_percent_of_the_mean_size": null, "mean_absolute_difference_in_changes_between_members_as_percent_of_their_mean_size": null}, "HISS against HSE06": {"on_each_member's_sign": {"agree": 0, "disagree": 0}, "on_each_pair's_order": {"agree": 0, "disagree": 0}, "mean_difference": 0.0, "mean_absolute_difference_as_percent_of_the_mean_size": null, "mean_absolute_difference_in_changes_between_members_as_percent_of_their_mean_size": null}, "r²SCAN against HSE06": {"on_each_member's_sign": {"agree": 0, "disagree": 0}, "on_each_pair's_order": {"agree": 0, "disagree": 0}, "mean_difference": 0.01, "mean_absolute_difference_as_percent_of_the_mean_size": null, "mean_absolute_difference_in_changes_between_members_as_percent_of_their_mean_size": null}}}, {"quantity": "the classical barrier to capturing a hole, in eV, where the level is in the gap and the curves give one under 2.5", "methods_and_checks": ["DFT, in supercells of 120 to 224 sites, with the screened hybrid HSE06, r²SCAN with 1/ε∞ of exact exchange (DD-r²SCAN), the middle-range hybrid HISS and plain r²SCAN. Each has its own band edges and its own curves, along the line between the two charges' minima. A small v is a vacancy. These missed their lab check: half of 16 in HSE06 were 0.12 to 2.3 eV where the measured activation energy is under 0.09, so a high one doesn't show that the real capture is slow."], "members": [{"member": "(+2/+1)", "note": "+1 is never the stable charge. Its own record has further notes. DD-r²SCAN's and HISS's rest on an extended curve.", "r²SCAN": 0.06}, {"member": "(+1/0)", "note": "+1 is never the stable charge. Its own record has further notes. HSE06's, DD-r²SCAN's and r²SCAN's rest on an extended curve.", "HSE06": 0.03, "DD-r²SCAN": 0.01, "HISS": 0.0}]}]}